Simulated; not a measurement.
{"formula": "YSc2Sb", "space_group": "Cmcm", "property": "magnetic moments under pressure", "method": {"name": "r²SCAN+rVV10, from cells of slightly less and more volume with the shape and atoms relaxed, at 0 K", "program": "dft", "known_error": "In our tests of r²SCAN on three strongly magnetic metals, the net moment's fall with pressure was within 12% of the measured one in two of them, but three times too small in YFe₂, and in 29 crystals whose d ln m/d ln V was 1 or more, another meta-GGA found no magnetic order in half, and typically differed by a factor of two in the rest."}, "notes": ["The values leave out spin–orbit coupling.", "The remaining notes are on the crystal's structure and ground state.", "r²SCAN+rVV10 can give a metal moments that are too large, or that the real one lacks, and can choose the wrong order."], "values": {"log_moment_slope_with_log_volume": 0.74, "hydrostatic_bulk_modulus_GPa": 70.9}, "structure": {"cell": {"a": 4.312, "b": 21.345, "c": 4.407}, "sites": [["Y", "4c", 0, 0.1934, 0.25], ["Sc", "4c", 0, 0.5577, 0.25], ["Sc", "4c", 0, 0.9445, 0.25], ["Sb", "4c", 0, 0.3406, 0.25]], "relaxed_in": "r²SCAN+rVV10", "starting_structure": "a calculated one from the Alexandria database"}, "ground_state": {"method": "r²SCAN+rVV10", "program": "dft", "energy_above_hull_meV_per_atom": 16, "magnetic_order": "antiferromagnetic"}, "notes_on_the_results": {"notes": ["With 2% less and more volume (steps of 0.02 in ln V), and the shape and atoms relaxed, in the same magnetic order, the pressure changes by +1.47 and −1.36 GPa, which is a bulk modulus of 70.9 GPa. Each 1% of volume changes a by 0.35%, b by 0.27% and c by 0.38%.", "The integral of the spin density's size, which is 0.31 μB per atom, changes by −1.57% when squeezed and by +1.38% when stretched, so d ln m/d ln V is 0.74."]}, "run_times": {"this_property": ["r²SCAN+rVV10 relaxation in a fixed cell, 9 runs (16 atoms, 210 k-points, spin-polarised): from 34 s (2 steps) to 2.5 min (3 steps) on 16 vCPUs, summing to 15 min."]}}